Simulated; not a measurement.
{"formula": "Mn4Ta2O9", "space_group": "Cc", "property": "altermagnetism and spin splitting", "method": {"name": "r²SCAN+U (U = 1.7 eV on Mn)", "program": "dft", "known_error": "Its classing of a given order agreed with a second analysis for all 137 antiferromagnets in our tests, and r²SCAN overstated the largest splitting by 40% in the one metal that we set against photoemission (Yang et al., arXiv:2405.12575)."}, "notes": ["The remaining notes are on the crystal's structure and ground state.", "In our tests on oxides of divalent Mn or Ni, the gap in r²SCAN with a U was mostly too narrow, by up to 1.8 eV.", "r²SCAN+U can choose the wrong magnetic order, or give one to a crystal that really has none."], "caution": "The crystal's structure or ground state is in some doubt; see the notes after the results.", "structure": {"cell": {"a": 9.92, "b": 5.327, "c": 13.251, "beta": 92.79}, "sites": [["Mn", "4a", 0, -0.0058, 0], ["Mn", "4a", 0.0289, 0.0125, 0.2393], ["Mn", "4a", 0.2041, 0.4998, 0.5748], ["Mn", "4a", 0.372, 0.0146, 0.4094], ["Ta", "4a", 0.1578, 0.4838, 0.8413], ["Ta", "4a", 0.3209, 0.0086, 0.1664], ["O", "4a", 0.0317, 0.2047, 0.8692], ["O", "4a", 0.0776, 0.3527, 0.4581], ["O", "4a", 0.1455, 0.1301, 0.1074], ["O", "4a", 0.204, 0.3015, 0.716], ["O", "4a", 0.2377, 0.1903, 0.2981], ["O", "4a", 0.3024, 0.3596, 0.9237], ["O", "4a", 0.3579, 0.1878, 0.5515], ["O", "4a", 0.4056, 0.3137, 0.1335], ["O", "4a", 0.4686, 0.1135, 0.7604]], "relaxed_in": "r²SCAN+U (U = 1.7 eV on Mn)", "starting_structure": "a calculated one from the Materials Project"}, "values": {"is_altermagnet": true, "largest_spin_moment_within_a_sphere_μB": 4.17, "wave_type": "d", "mean_splitting_in_the_top_1_eV_of_filled_states_eV": 0.022, "mean_splitting_in_the_bottom_1_eV_of_empty_states_eV": 0.025, "largest_splitting_in_those_filled_states_eV": 0.124, "is_clearly_below_other_sorts_of_order": true, "best_other_order_less_best_altermagnet_meV_per_magnetic_atom": 1.0}, "measured": ["Measured on Mn4Ta2O9 (trigonal corundum-derived, P-3c1): ordered moment 4.8 μB (for Mn, 1 K, powder neutron diffraction)."], "ground_state": {"method": "r²SCAN+U", "program": "dft", "energy_above_hull_meV_per_atom": 15, "magnetic_order": "antiferromagnetic"}, "notes_on_the_results": {"notes": ["In the calculated order, spins are parallel out to 3.12 Å, and opposed in all of the Mn1–Mn3 pairs at 3.14 Å and in none of the Mn1–Mn2 pairs at 3.17 Å. An element's sites are numbered as they come in the structure. The real crystal's pattern can be another.", "It is an altermagnet, of d-wave type. No translation or inversion takes one spin's atoms to the other's, but a glide reflection does. So the two spins' bands are split, with a sign that changes across two surfaces through Γ. Of the orders that were searched, the best that isn't an altermagnet lies 1 meV per Mn higher. That compares the best order of each sort on the structure and k-points of the search's rougher runs, and so leaves out what each gains by relaxing. An order that alternates from cell to cell is no altermagnet. For each of the 5 distinct ways to double the cell, the one that is most like this order was also run, with no atom moved from this order's own relaxed structure. The lowest of those, which alternates across the (001) planes, lies 4.6 meV per Mn higher. The energy that is given for the best other order counts the lowest of the doubled cells too.", "The splittings leave out spin–orbit coupling, and are between each band and the same band of the other spin at its k-point. A mean splitting is over a mesh of 251 k-points that is skewed to keep off the planes where symmetry allows no splitting. The largest splitting found in the top 1 eV of the filled states is 0.12 eV, between −0.85 and −0.72 eV from the valence top, at the zone-boundary point k = (0.5, 0.5, −0.5). Bands are paired in order of energy, which understates a splitting where they cross. Here k is in the reciprocal axes of the conventional cell.", "The remaining notes are on the crystal's structure and ground state.", "The crystal lies 15 meV per atom above another structure of this formula, one from the Materials Project in space group P-3c1."]}, "run_times": {"this_property": ["r²SCAN+U single point with band energies (30 atoms, 120 k-points, bands at 125 k-points, spin-polarised): 2.7 min on 16 vCPUs (Intel Xeon).", "r²SCAN+U single point, 6 runs (spin-polarised): from 50 s to 4.8 min (both of those: 60 atoms, 36 k-points) on 16 vCPUs, summing to 15 min.", "Together these used 4.7 vCPU-hours."]}}